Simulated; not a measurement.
{"material": "amorphous Si₂₂Ge₂₀Te₅₈", "family": "selector and phase-change alloys", "design": {"base": "Te", "second": "Si", "second_percent": 22, "third": "Ge", "third_percent": 20, "fourth": null, "fourth_percent": 0}, "nominal_atomic_percent": {"Ge": 20.0, "Si": 22.0, "Te": 58.0}, "method": "One cell of this glass, which learned potentials quenched from the melt and DFT then relaxed. One cell's values scatter about the glass's. The melts were cooled under a load, which was chosen to bring six trial glasses near their measured densities. So fast a quench leaves more disorder than a real glass has, and the composition may really crystallise or unmix. VASP then calculated the cells in r²SCAN+rVV10 at one k-point, without spin. A learned potential proposes how the ions follow a strain or a field, and directions in which it slides are pinned. That can leave one cell's modulus a fifth too high. The moduli are Voigt's averages, an upper bound. Neighbours are counted within 0.4 Å of the sum of their covalent radii but not across four-membered rings, and their means are over the atoms. The mean bond length averages each kind of bond's median. The formation energy is from the elements' crystals and molecules, with no correction. The electrons' responses are plain r²SCAN's. The spectrum is of independent electrons on a finer mesh, with the empty bands raised by HSE06's shift. Tauc's line is fitted where α is 100,000 to 400,000 per cm. The index is at 1550 nm, from that spectrum alone. The index leaves out the defects' absorption, below the Tauc gap or under 0.25 eV in r²SCAN. A nearly gapless cell's index can be a fifth from the others'.", "check_against_measurements": {"summary": "Against measurements on chalcogenide films and glasses, this method's mean error, and its root-mean-square error in a change, were: density 3% low and 4% (32 cases, and 1 with no value); Young's modulus 14% low and 20% (32 cases); index 7% high and 11% (18 cases); dielectric constant κ 4% high and 24% (8 cases, and 2 with no value); Tauc gap 22% low and 29% (27 cases). Over amorphous materials of all sorts, they were 1% high and 2% for 50 bond lengths, and 1% high and 13% for 53 coordination numbers. Between like materials the Tauc gap did no better than predicting no change. There were too few cases to judge dielectric constant κ. No formation energy or thermal conductivity was compared.", "properties": {"density": {"bar": "met", "least_change_taken_as_resolved": "10%"}, "Young's modulus": {"bar": "missed, with an error in a change of 20%, against a bar of 13% and 44% for predicting no change", "least_change_taken_as_resolved": "22%"}, "refractive index": {"bar": "missed, with an error in a change of 11%, against a bar of 3.5% and 22% for predicting no change", "least_change_taken_as_resolved": "13%"}, "mean bond length": {"bar": "missed, with an error in a change of 2.7% among films, against a bar of 2% and 22% for predicting no change", "least_change_taken_as_resolved": "4%"}, "mean coordination number": {"bar": "missed, with an error in a change of 13% (15% among films), against a bar of 10% and 69% for predicting no change", "least_change_taken_as_resolved": "17%"}}, "failed": {"Tauc gap, between like materials": "an error in a change of 29%, against a bar of 9% and 24% for predicting no change"}}, "atoms_in_the_cell": {"Ge": 20, "Si": 22, "Te": 58}, "density_g_per_cm3": 4.774, "youngs_modulus_gpa": 23.505, "mean_coordination": 2.9, "mean_bond_length_angstrom": 2.597, "formation_energy_ev_per_atom": 0.045, "static_dielectric_constant": 18.854, "refractive_index": 3.889, "tauc_gap_ev": 0.684, "bulk_modulus_gpa": 17.253, "shear_modulus_gpa": 9.233, "electronic_dielectric_constant": 12.29, "hse06_gap_between_levels_at_gamma_ev": 0.702, "failures": [], "structure_from_the_learned_potential": {"cubic_cell_side_angstrom": 14.834, "positions_angstrom": {"Ge": [[9.191, 12.428, 8.479], [7.86, 12.496, 3.342], [9.694, 8.014, 0.094], [4.078, 9.597, 6.855], [7.484, 12.171, 13.595], [13.81, 1.65, 8.207], [11.309, 14.158, 13.595], [13.232, 2.869, 4.195], [8.272, 0.812, 0.915], [8.993, 2.763, 12.685], [1.573, 3.845, 3.281], [2.325, 1.657, 10.169], [9.81, 8.399, 10.424], [8.862, 4.482, 10.806], [11.678, 4.65, 3.132], [5.82, 14.43, 12.81], [8.852, 14.818, 7.744], [5.544, 0.864, 4.964], [13.706, 9.564, 5.624], [12.614, 5.529, 0.681]], "Si": [[11.97, 5.79, 12.223], [3.669, 9.284, 14.128], [2.143, 8.733, 11.637], [4.25, 10.831, 0.966], [1.436, 7.285, 8.882], [0.271, 14.696, 3.084], [5.168, 0.479, 8.766], [11.816, 14.143, 11.192], [9.59, 10.66, 11.169], [0.835, 13.276, 14.341], [1.502, 11.975, 5.368], [11.541, 8.11, 3.112], [9.57, 1.699, 4.601], [6.585, 1.965, 9.877], [14.183, 14.055, 11.443], [4.668, 4.096, 1.533], [10.044, 8.487, 7.986], [9.129, 13.706, 14.621], [3.733, 6.218, 1.358], [5.438, 1.977, 13.313], [3.847, 9.866, 3.093], [7.37, 2.614, 14.459]], "Te": [[0.624, 9.5, 9.821], [9.063, 10.475, 6.769], [6.283, 13.797, 7.088], [11.781, 10.385, 4.049], [0.103, 3.442, 10.016], [3.409, 1.841, 7.664], [14.122, 12.999, 1.479], [11.404, 0.96, 9.323], [0.446, 0.715, 13.198], [8.022, 3.483, 8.542], [10.284, 5.353, 14.129], [3.521, 2.445, 0.008], [9.186, 7.398, 2.738], [12.405, 8.257, 0.699], [4.081, 3.513, 3.909], [8.074, 0.541, 11.414], [5.489, 10.593, 4.844], [5.807, 8.842, 8.655], [13.043, 6.58, 4.399], [11.121, 3.217, 5.919], [4.14, 10.285, 11.881], [0.431, 2.018, 1.759], [9.084, 6.56, 6.706], [7.121, 4.519, 1.232], [14.754, 11.806, 12.483], [10.284, 1.886, 2.184], [7.884, 6.896, 11.349], [0.541, 14.468, 9.234], [7.503, 11.798, 10.417], [9.738, 14.111, 5.308], [11.303, 4.752, 10.059], [1.397, 10.056, 3.677], [4.786, 7.042, 14.049], [2.429, 14.042, 4.231], [4.777, 7.518, 3.245], [3.326, 13.146, 0.192], [2.51, 7.433, 6.576], [12.54, 8.592, 7.922], [12.089, 8.23, 11.72], [2.776, 6.436, 10.849], [1.181, 8.829, 14.013], [10.023, 10.902, 13.582], [1.242, 5.981, 1.746], [13.263, 0.289, 4.739], [14.017, 12.225, 6.263], [4.19, 13.985, 10.706], [7.386, 2.797, 5.211], [14.203, 5.814, 8.57], [6.387, 14.646, 2.464], [5.103, 3.451, 11.279], [0.429, 3.89, 5.569], [14.105, 5.137, 13.323], [6.267, 6.674, 7.085], [6.771, 10.857, 1.049], [11.514, 11.845, 9.859], [2.775, 11.714, 7.54], [11.399, 1.984, 13.364], [10.085, 12.62, 1.858]]}}, "structure_relaxed_by_dft": {"cubic_cell_side_angstrom": 14.879, "positions_angstrom": {"Ge": [[9.377, 12.628, 8.791], [8.172, 12.571, 3.724], [10.231, 8.079, 14.224], [3.837, 9.626, 6.644], [7.775, 12.507, 13.562], [14.004, 1.684, 8.29], [11.568, 14.281, 13.719], [13.225, 3.054, 4.569], [8.263, 0.8, 1.12], [9.103, 2.751, 12.911], [1.539, 3.892, 3.431], [2.339, 1.466, 10.258], [10.095, 8.307, 10.534], [8.917, 4.572, 11.129], [12.217, 4.235, 2.533], [5.949, 14.469, 12.845], [8.775, 0.063, 7.749], [5.521, 0.801, 5.029], [13.233, 9.29, 5.049], [13.213, 5.816, 0.7]], "Si": [[12.244, 5.663, 12.369], [3.474, 9.28, 14.162], [2.144, 8.709, 11.51], [4.229, 10.876, 0.819], [1.394, 7.277, 8.711], [0.214, 0.017, 3.065], [5.263, 0.51, 8.796], [11.914, 14.187, 11.26], [9.907, 10.577, 11.294], [0.834, 13.312, 14.409], [1.344, 12.0, 5.059], [10.87, 8.111, 2.687], [9.673, 1.731, 4.771], [6.657, 2.025, 9.949], [14.276, 14.081, 11.472], [4.666, 4.079, 1.58], [10.149, 8.417, 8.085], [9.376, 13.93, 14.801], [3.747, 6.217, 1.384], [5.504, 1.932, 13.448], [4.002, 9.919, 2.961], [7.413, 2.566, 14.639]], "Te": [[0.653, 9.505, 9.679], [8.931, 10.543, 7.32], [6.308, 13.77, 7.133], [10.705, 9.942, 4.391], [0.215, 3.457, 10.159], [3.455, 1.903, 7.781], [14.14, 13.108, 1.511], [11.559, 0.841, 9.275], [0.501, 0.697, 13.221], [8.032, 3.738, 8.753], [10.714, 5.326, 14.403], [3.529, 2.423, 0.033], [8.653, 7.979, 1.606], [12.665, 8.554, 0.906], [4.083, 3.48, 3.964], [8.191, 0.625, 11.45], [5.507, 10.672, 4.813], [5.434, 9.321, 8.647], [11.416, 6.158, 4.165], [11.168, 3.098, 6.293], [4.073, 10.291, 11.961], [0.334, 2.195, 1.77], [8.708, 6.876, 6.668], [7.105, 4.591, 1.182], [14.812, 11.833, 12.545], [10.343, 1.967, 2.333], [8.263, 7.077, 11.936], [0.545, 14.397, 9.219], [7.68, 11.7, 10.832], [9.891, 14.115, 5.398], [11.346, 4.611, 10.267], [1.525, 10.069, 3.414], [4.637, 7.033, 14.055], [2.351, 14.173, 4.207], [4.913, 7.564, 3.174], [3.34, 13.197, 0.172], [2.252, 7.476, 6.324], [12.617, 8.524, 7.651], [12.426, 8.116, 11.789], [2.855, 6.457, 10.619], [1.045, 8.705, 13.834], [10.262, 10.989, 13.685], [1.279, 6.118, 1.963], [13.425, 0.447, 4.899], [13.749, 11.99, 5.485], [4.322, 13.999, 10.727], [7.431, 2.69, 5.383], [14.205, 5.735, 8.637], [6.479, 14.467, 2.644], [5.071, 3.359, 11.407], [0.394, 4.319, 5.735], [14.468, 5.034, 13.325], [6.384, 6.792, 8.257], [6.706, 10.719, 0.336], [11.717, 11.897, 9.916], [2.565, 11.795, 7.262], [11.57, 2.019, 13.458], [10.125, 12.494, 1.858]]}}, "run_times": ["melt and quench on a learned NEP in LAMMPS, and an anneal on PET-MAD-S 1.6, 6 runs (100 atoms): 959 to 1,155 s each on 4 vCPUs (AMD EPYC).", "r²SCAN+rVV10 relaxation in VASP, 6 runs (100 atoms): 499 to 1,555 s each on 16 vCPUs (AMD EPYC, Intel Xeon).", "r²SCAN response to a field in VASP, 4 runs (100 atoms): 1,399 to 2,184 s each on 16 vCPUs (Intel Xeon).", "r²SCAN+rVV10 force constants in VASP, 4 runs (100 atoms): 465 to 841 s each on 16 vCPUs (AMD EPYC, Intel Xeon).", "r²SCAN+rVV10 elastic constants in VASP, 6 runs (100 atoms): 906 to 1,531 s each on 16 vCPUs (AMD EPYC, Intel Xeon).", "HSE06 levels in VASP, 4 runs (100 atoms): 129 to 204 s each on 16 vCPUs (AMD EPYC, Intel Xeon).", "r²SCAN optical spectrum in VASP, 4 runs (100 atoms): 478 to 591 s each on 16 vCPUs (AMD EPYC, Intel Xeon)."]}